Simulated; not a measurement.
{"formula": "Sn4SbTe3", "space_group": "I4/mmm", "property": "plasma frequency and Fermi velocity", "method": {"name": "r²SCAN+rVV10", "program": "The DFT code and BoltzTraP2 26.3.1", "known_error": "In our tests on 28 metals, its plasma frequencies missed the measured ones by 13% in the median and were mostly too high, most of all in the magnets Fe and FeSn, at 1.7 and 2.6 times the measured."}, "notes": ["BoltzTraP2 interpolated the bands from 528 irreducible k-points. The sums over the Fermi surface are at 300 K, without spin–orbit coupling. The plasma frequency is Drude's, unscreened. All electrons are taken to have one mean free path λ, which isn't calculated. Correlations that make electrons heavier are left out."], "structure": {"cell": {"a": 6.233, "c": 12.616}, "sites": [["Sn", "4c", 0, 0.5, 0], ["Sn", "4e", 0, 0, 0.2428], ["Sb", "2a", 0, 0, 0], ["Te", "2b", 0, 0, 0.5], ["Te", "4d", 0, 0.5, 0.25]], "relaxed_in": "r²SCAN+rVV10", "starting_structure": "a calculated one from the Alexandria database"}, "values": {"plasma_frequency_eV": 4.07, "rms_fermi_velocity_1e5_m_per_s": 6.44, "resistivity_times_mean_free_path_1e-16_ohm_m2": 21.5, "lowest_plasma_frequency_eV": 2.94, "highest_plasma_frequency_eV": 4.53, "resistivity_times_mean_free_path_along_best_axis_1e-16_ohm_m2": 17.3, "resistivity_times_mean_free_path_along_worst_axis_1e-16_ohm_m2": 41.5}, "ground_state": {"method": "r²SCAN+rVV10", "program": "dft", "energy_above_hull_meV_per_atom": 22, "magnetic_order": "none"}, "notes_on_the_results": {"notes": ["The plasma frequency is 4.53 eV in the ab plane and 2.94 along c, with a root mean square of 4.07. On their own k-mesh, these sums have 0.47 states per eV and atom at the Fermi level.", "The resistivity times λ is 17.3 × 10⁻¹⁶ Ω m² in the ab plane and 41.5 along c, with a harmonic mean of 21.5."]}, "run_times": {"this_property": ["r²SCAN+rVV10 single point with band energies (8 atoms, 200 k-points, bands at 38 k-points): 18 s on 4 vCPUs (AMD EPYC).", "r²SCAN+rVV10 single point with band energies, 6 runs (8 atoms, 200 k-points): from 9 s (bands at 89 k-points) to 22 s (bands at 320 k-points) on 16 vCPUs (AMD EPYC), summing to 96 s.", "BoltzTraP2, band interpolation and Boltzmann transport, 4 runs (8 atoms, 4 bands): from 7 s (38 irreducible k-points) to 11 s (210 irreducible k-points) on 4 vCPUs (AMD EPYC), summing to 37 s.", "Together these used 29 vCPU-minutes."]}}